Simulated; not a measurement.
{"formula": "Sr2TiMoO6", "space_group": "C2/m", "property": "band gap and magnetic moments under pressure", "method": {"name": "r²SCAN+U (U = 1.4 eV on Ti and 2.7 eV on Mo), from cells of slightly less and more volume with the shape and atoms relaxed, at 0 K", "program": "dft", "known_error": "In our tests of r²SCAN on nine mostly stiff crystals without moments, the gap's dE/d ln V was on average 1.0 eV from the measured one and its dE/dP 7 meV per GPa, though a soft crystal's error per GPa can be many times that, and those tests say nothing of a magnet's slopes."}, "notes": ["The remaining notes are on the crystal's structure and ground state.", "The gap in r²SCAN+U may be too narrow, but a U on Mo or W can also open a gap in a crystal that is really a metal.", "r²SCAN+U can choose the wrong magnetic order, or give one to a crystal that really has none.", "With a U, an order of the d orbitals can distort a crystal far more than it really does."], "caution": "Some of these results are doubtful; see the notes after them.", "values": {"gap_slope_with_pressure_meV_per_GPa": -9.3, "gap_slope_with_log_volume_eV": 1.69, "least_direct_gap_slope_with_log_volume_eV": -0.61, "log_moment_slope_with_log_volume": 0.3, "hydrostatic_bulk_modulus_GPa": 181}, "structure": {"cell": {"a": 9.714, "b": 5.561, "c": 5.593, "beta": 124.76}, "sites": [["Sr", "4i", 0.2507, 0, 0.7517], ["Ti", "2a", 0, 0, 0], ["Mo", "2d", 0, 0.5, 0.5], ["O", "4i", 0.2417, 0, 0.2867], ["O", "8j", 0.0241, 0.2483, 0.776]], "relaxed_in": "r²SCAN+U (U = 1.4 eV on Ti and 2.7 eV on Mo)", "starting_structure": "a calculated one from the Open Quantum Materials Database"}, "ground_state": {"method": "r²SCAN+U", "program": "dft", "energy_above_hull_meV_per_atom": 7, "band_gap_eV": 0.5, "magnetic_order": "antiferromagnetic"}, "notes_on_the_results": {"notes": ["With 2% less and more volume (steps of 0.02 in ln V), and the shape and atoms relaxed, in the same magnetic order, the pressure changes by +3.77 and −3.46 GPa, which is a bulk modulus of 181 GPa. Each 1% of volume changes a by 0.37%, b by 0.34% and c by 0.27%, and the angles too.", "The r²SCAN+U gap changes by −35 meV when squeezed and by +32 meV when stretched, so dE/d ln V is 1.69 eV and dE/dP is −9.3 meV per GPa.", "The least direct gap changes by +15 meV when squeezed and by −10 meV when stretched, so its dE/d ln V is −0.61 eV and its dE/dP is 3.4 meV per GPa.", "The integral of the spin density's size, which is 0.20 μB per atom, changes by −0.60% when squeezed and by +0.60% when stretched, so d ln m/d ln V is 0.30.", "Its elastic constants didn't settle whether the structure is mechanically stable, and these results are for it with its symmetry kept.", "A slope of under 1 eV in the volume is within the method's error, so even its sign is unsure.", "The remaining notes are on the crystal's structure and ground state.", "The crystal's relaxation began in space group Fm-3m with 10 atoms in the primitive cell, and didn't keep that symmetry."]}, "run_times": {"this_property": ["r²SCAN+U relaxation in a fixed cell, 7 runs (20 atoms, 150 k-points, spin-polarised): from 11 s (1 step) to 78 s (4 steps) on 16 vCPUs, summing to 5.5 min.", "r²SCAN+U single point with band energies, 3 runs (20 atoms, 150 k-points, spin-polarised): from 17 s to 35 s (both of those: bands at 48 k-points) on 16 vCPUs, summing to 80 s.", "Together these used 1.8 vCPU-hours."]}}